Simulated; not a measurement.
{"formula": "Ta3CoB7", "space_group": "Cmcm", "property": "optical response and colour of a metal", "method": {"name": "r²SCAN", "program": "dft", "known_error": "In our tests on 21 metals, its reflectance near 633 nm missed the measured one by 4 percentage points in the median, but by 19 to 28 in copper, TiN and AuAl₂, and in an earlier test by 38 in VN."}, "notes": ["The spectrum is that of independent particles, without local fields or spin–orbit coupling. The free electrons' damping isn't calculated, but taken as 0.1 eV. The transitions between bands are smeared by 0.1 eV, and their lifetimes, which would smooth peaks and dips, are left out.", "A reflectance is a flat surface's at normal incidence, and the colour is that of its mirror reflection in daylight. They and ε are means over polarisations. The film is free-standing and has that mean ε, and the sunlight is AM1.5G. The sphere is far smaller than the wavelength, and a value for a range is a mean over photon energy.", "The lowest plasmon is taken as the first energy at which ε₁ rises through zero with an ε₂ under 2, or under 5 if that zero is sharp.", "The remaining notes are on the crystal's structure and ground state.", "r²SCAN puts the magnetic metals Cr, Fe and Co too low in energy beside many of their compounds, so one that has been made can seem unstable, most of all where that element is among its competing phases."], "values": {"unscreened_plasma_energy_of_free_electrons_eV": 3.59, "least_unscreened_plasma_energy_over_polarisations_eV": 3.43, "polarisation_of_plasmon_and_onset": "none, as they are those of the mean ε", "lowest_plasmon_eV": null, "interband_onset_eV": null, "reflectance_percent": {"450 nm": 55, "550 nm": 60, "633 nm": 60, "650 nm": 61}, "permittivity_at_633_nm": {"ε1": -1.2, "ε2": 27}, "interband_ε2": {"0.5 eV": 82, "0.75 eV": 61, "1 eV": 44, "1.25 eV": 39, "1.5 eV": 34, "2 eV": 27, "3 eV": 14, "5 eV": 10}, "plasmonic_quality_−ε1/ε2_at_633_nm": 0.04, "colour_CIELAB": {"L*": 82, "a*": -2, "b*": 4, "C*": 5}, "sunlight_absorbed_by_an_opaque_piece_percent": 38, "daylight_through_a_10_nm_film_percent": 17, "width_of_hyperbolic_range_eV": 0.0, "absorption_of_a_small_sphere_in_water_um2_per_um3": {"400 to 700 nm": 14, "700 to 1350 nm": 3.9}, "mean_interband_ε2_from_800_to_2500_nm": 49}, "structure": {"cell": {"a": 3.163, "b": 14.301, "c": 8.706}, "sites": [["Ta", "4c", 0, 0.2481, 0.25], ["Ta", "8f", 0, 0.1071, 0.5547], ["Co", "4c", 0, 0.0498, 0.25], ["B", "4c", 0, 0.4295, 0.25], ["B", "8f", 0, 0.2727, 0.5329], ["B", "8f", 0, 0.3674, 0.651], ["B", "8f", 0, 0.4858, 0.5943]], "relaxed_in": "r²SCAN", "starting_structure": "a calculated one from the Alexandria database"}, "ground_state": {"method": "r²SCAN", "program": "dft", "energy_above_hull_meV_per_atom": 79, "magnetic_order": "none"}, "notes_on_the_results": {"notes": ["The free electrons' plasma energy is 3.59 eV (3.8 along a, 3.4 along b and 3.6 along c). The mean ε₁ first rises through zero at 1.14 eV, but with an ε₂ of 42 that is too damped to count as a plasmon. The mean ε has no plasmon up to 24 eV.", "The mean ε₂ of the transitions between bands is already over 1 at 0.3 eV, the lowest energy that is looked at, so no onset is given.", "At 633 nm, by axis, ε is −8.1 + 25i along a, 1.2 + 27i along b and 3.3 + 30i along c. Depending on the polarisation, it reflects 64% along a, 58% along b and 59% along c, a contrast of 6 points.", "The absorption of a small sphere of it in water has no strong, clear peak between 0.5 and 5 eV, but rises to 42 μm² per μm³ by 5 eV. The sphere's plasmon needs ε₁ near −3.5 and a small ε₂.", "From 0.82 eV to 2.16 eV, ε₁ is negative for one polarisation and positive for another, and that is the widest of several such stretches. But to count as hyperbolic it has to be larger in size than ε₂ in both, and no such range is 0.05 eV wide. Within that stretch it comes nearest at 1.76 eV, where ε is −9.1 + 30i along a, 1.4 + 32i along b and 7.2 + 29i along c."]}, "run_times": {"this_property": ["r²SCAN single point with independent-particle optics (22 atoms, 375 k-points, 188 bands, k·p interpolation between the k-points): 39 s on 16 vCPUs (AMD EPYC)."]}}